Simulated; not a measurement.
{"material": "amorphous SiO₂/largely crystalline HfO₂ with an oxide layer of 75% Al and 25% Te", "family": "dipole layers between amorphous silica and largely crystalline hafnia", "design": {"dopant": "Al", "codopant": "Te", "share": 25}, "added_cations_1e14_per_cm2": {"Al": 5.44, "Te": 1.81}, "method": "Learned potentials made this structure. NEP89 quenched the two films, and PET-MAD relaxed them, and then, with every mass set to 25 u, melted the middle of the stack at 5000 K, held it at 3200 K for 4.5 ps, cooled it to 1400 K in 9 ps and then to 100 K, and relaxed it. r²SCAN at 500 eV (PAW, Γ point, dipole correction) then relaxed it for up to 12 steps, towards 0.12 eV/Å. Atoms tagged 0 stayed where the potentials put them, and those tagged 2 moved as one body. The undoped stacks' and crystalline oxides' values were calculated beforehand in the DFT code, with the same PAW files. A threshold shift is the vacuum step of a blank, which is the same stack with a layer of HfO₂, less this stack's.", "check_against_measurements": "This method missed its check: for six elements, differences between mean shifts were 0.32 V off, where 0.25 was allowed and predicting no change gives 0.44. That supports a large change's direction, and not its size. The other quantities are unchecked. Measured with Al alone, in other stacks: +40 mV for each 10¹⁴/cm² (Suarez-Segovia et al., IEEE Electron Device Letters), and +0.12 V for 0.56 nm of its oxide (Zheng et al., IEEE Transactions on Electron Devices, 2022). No measured shift was compared for Te.", "limits": "There is no silicon channel, gate metal or fixed charge, and the layer was put at the interface by hand. The potentials have no explicit long-range electrostatics. PET-MAD's energies favour large dipoles more than r²SCAN's do, so it probably exaggerates differences between layers. The slab's free faces can set its gap. The melt's height is fixed by an assumed volume for each oxide, which the added thickness mostly repeats.", "note": "This is one small glass. Its step scatters from glass to glass by 0.6 to 1.2 V, depending on the layer, so only the mean of many is a prediction. A state's shares are as the DFT code divides it among the atoms, and another division would give other shares.", "zero_of_the_shifts": "The blank only adds HfO₂ to HfO₂, which should shift nothing, yet its vacuum step lies 0.26 ± 0.05 V from that of the stack with no layer, for an unknown cause. So the zero of these shifts is unsure by about that much, and those from the blank were mostly more negative than the measured ones. This layer's mean shift is negative from the blank and positive from the stack with no layer, so the calculation doesn't show which way it moves a threshold.", "threshold_shift_of_all_cells_V": {"mean": -0.056, "standard_error": 0.079, "cells": 127, "mean_from_the_stack_with_no_layer": 0.21}, "r2SCAN": {"vacuum_step_hafnia_less_silica_eV": -3.107, "slab_gap_eV": 3.626, "highest_filled_state_shares": {"Si": 0.03, "O": 0.96, "Hf": 0.0, "Te": 0.0, "Al": 0.0}, "lowest_empty_state_shares": {"Si": 0.0, "O": 0.41, "Hf": 0.58, "Te": 0.01, "Al": 0.0}, "threshold_shift_V": 1.19, "largest_force_left_eV_per_angstrom": 0.054, "dopants": {"Al": {"effective_coordination_number": 3.82, "oxygen_bond_angstrom": 1.763, "share_of_its_oxygens_on_Si": 0.37, "share_of_its_oxygens_on_Hf": 0.42}, "Te": {"effective_coordination_number": 3.0, "oxygen_bond_angstrom": 1.901, "share_of_its_oxygens_on_Si": 0.29, "share_of_its_oxygens_on_Hf": 0.29}}, "Si_O_Si_bridges": 43, "oxygens_on_one_Si": 10, "O_O_bonds": 0}, "structure_from_the_learned_potentials": {"cell_angstrom": [10.5, 10.5, 29.0], "elements": "Si Si O O Si O Si O O O O O Si O O O Si O O O O Si O O Si O O O O O Si O O O O O O Si O O Si O O O Si O O O O O O Si O Si O O O Si O Si Si O Si Si Si Si Si O Si O Si O O O O Hf O Hf O O Hf O O Hf Hf Hf O Hf Hf O Hf O O O O O O O O Hf Hf O O O Hf Hf O Hf O O O O O Hf O O Hf Hf O O O Hf O O O O O Hf O O O Hf Hf O O O O Hf Hf Hf O O O O O O Te Al O O Al O O O O O Al Al Al Te O O O Al O", "tags": "111011001010100101001111001110011000111011100111001000000111101000000110222122221111121121111222212122212212221121122211112111211122212211212121111111111111111111111", "positions_angstrom": [[9.035, 8.222, 11.2], [9.519, 3.385, 11.684], [9.752, 7.831, 9.828], [8.092, 8.083, 7.812], [0.109, 2.43, 9.094], [5.45, 6.845, 16.173], [3.524, 4.917, 7.838], [3.116, 3.634, 6.893], [1.581, 9.682, 10.703], [4.098, 6.416, 5.346], [4.135, 5.889, 13.827], [0.769, 2.7, 5.917], [1.239, 9.042, 12.192], [2.774, 8.664, 6.316], [2.64, 6.227, 7.479], [7.656, 1.477, 9.715], [5.498, 5.743, 5.978], [0.076, 3.374, 10.418], [1.29, 6.825, 5.39], [4.812, 10.078, 5.91], [3.941, 8.762, 10.439], [4.49, 4.892, 10.684], [8.309, 4.357, 11.198], [3.303, 1.009, 10.568], [6.309, 0.128, 6.104], [5.06, 5.32, 7.485], [5.144, 8.562, 12.635], [4.024, 6.281, 11.359], [3.504, 4.649, 9.413], [6.863, 2.955, 7.547], [2.055, 2.389, 6.873], [5.205, 2.162, 9.266], [2.474, 8.05, 12.515], [10.346, 6.828, 7.731], [1.585, 2.335, 8.431], [8.13, 5.674, 8.825], [1.034, 10.085, 13.453], [8.815, 0.789, 10.575], [8.469, 9.772, 11.092], [6.619, 6.899, 5.922], [1.112, 0.469, 14.801], [10.108, 0.948, 9.583], [7.898, 7.008, 11.243], [3.594, 10.123, 8.345], [2.75, 7.057, 6.085], [9.028, 1.8, 11.842], [6.038, 5.198, 10.316], [5.665, 0.97, 11.572], [6.418, 1.572, 5.345], [9.166, 7.465, 5.49], [6.131, 0.661, 14.177], [3.431, 10.082, 6.739], [10.021, 4.987, 5.98], [7.791, 7.989, 6.205], [2.642, 0.963, 6.375], [6.151, 4.342, 5.371], [6.517, 0.387, 7.689], [3.946, 7.838, 11.807], [10.276, 8.268, 12.25], [3.055, 10.024, 9.945], [4.646, 1.916, 10.767], [9.66, 3.036, 7.9], [7.587, 5.559, 10.422], [9.029, 7.041, 8.651], [10.364, 6.546, 6.12], [6.956, 3.012, 5.914], [6.589, 1.735, 8.575], [8.534, 3.008, 5.518], [9.867, 3.431, 6.325], [10.051, 3.891, 13.091], [6.502, 5.548, 16.226], [7.341, 9.453, 5.652], [5.993, 7.342, 23.649], [8.385, 9.091, 21.642], [3.185, 0.341, 23.596], [5.454, 3.714, 18.254], [5.664, 2.092, 21.838], [9.802, 0.338, 22.127], [5.992, 0.342, 23.649], [3.136, 9.092, 21.64], [0.325, 7.342, 18.26], [9.469, 2.079, 18.01], [1.423, 5.638, 17.96], [2.828, 2.114, 19.502], [0.268, 3.8, 18.147], [7.137, 9.091, 23.226], [2.996, 8.009, 15.49], [8.112, 2.074, 19.495], [4.551, 7.341, 22.122], [5.678, 4.169, 16.228], [2.81, 9.085, 19.611], [9.417, 9.14, 17.898], [1.443, 2.111, 17.881], [5.664, 5.591, 21.837], [3.135, 2.092, 21.64], [0.743, 0.338, 23.652], [3.135, 5.594, 21.64], [6.821, 5.696, 17.874], [8.433, 3.842, 23.601], [8.147, 5.571, 19.545], [1.888, 5.588, 23.227], [5.992, 3.842, 23.651], [0.413, 9.09, 21.839], [4.077, 8.901, 18.031], [7.138, 5.59, 23.227], [1.888, 2.089, 23.227], [0.097, 10.398, 15.986], [7.137, 2.09, 23.228], [0.743, 3.839, 23.655], [3.184, 3.841, 23.595], [7.016, 0.33, 19.812], [1.707, 3.832, 19.68], [8.385, 2.092, 21.643], [5.505, 7.342, 18.407], [4.191, 2.096, 18.016], [3.185, 7.342, 23.598], [9.801, 7.339, 22.127], [4.552, 3.842, 22.123], [4.264, 0.294, 19.936], [9.536, 3.891, 19.895], [1.712, 0.337, 19.675], [2.825, 5.562, 19.547], [0.413, 5.589, 21.84], [4.276, 5.572, 18.191], [1.583, 9.098, 17.787], [4.782, 10.43, 16.333], [0.412, 2.09, 21.842], [5.533, 0.337, 18.321], [4.229, 3.781, 19.989], [1.729, 7.374, 19.765], [0.745, 7.339, 23.652], [1.89, 9.088, 23.226], [9.801, 3.839, 22.128], [9.553, 7.357, 19.9], [8.434, 7.342, 23.602], [8.434, 0.34, 23.6], [8.183, 9.578, 15.096], [8.097, 9.101, 19.528], [4.552, 0.343, 22.124], [0.27, 0.435, 18.189], [5.663, 9.092, 21.836], [9.547, 0.302, 19.908], [8.385, 5.593, 21.642], [4.264, 7.385, 20.031], [4.412, 3.417, 11.432], [6.625, 9.071, 18.058], [3.574, 6.205, 15.484], [9.457, 9.015, 16.055], [2.506, 0.302, 15.7], [6.681, 1.985, 17.963], [9.436, 5.738, 16.1], [10.321, 4.219, 15.992], [10.142, 7.368, 16.137], [8.65, 2.094, 14.883], [7.85, 5.719, 15.417], [0.974, 2.02, 14.576], [3.115, 9.347, 16.57], [5.295, 10.284, 12.763], [7.797, 0.68, 14.694], [4.325, 1.259, 15.018], [9.413, 5.643, 17.93], [7.006, 7.296, 19.81], [6.989, 3.857, 19.645], [10.068, 3.052, 14.62], [3.762, 0.359, 13.495]]}, "structure_after_r2SCAN": {"cell_angstrom": [10.5, 10.5, 29.0], "elements": "Si Si O O Si O Si O O O O O Si O O O Si O O O O Si O O Si O O O O O Si O O O O O O Si O O Si O O O Si O O O O O O Si O Si O O O Si O Si Si O Si Si Si Si Si O Si O Si O O O O Hf O Hf O O Hf O O Hf Hf Hf O Hf Hf O Hf O O O O O O O O Hf Hf O O O Hf Hf O Hf O O O O O Hf O O Hf Hf O O O Hf O O O O O Hf O O O Hf Hf O O O O Hf Hf Hf O O O O O O Te Al O O Al O O O O O Al Al Al Te O O O Al O", "tags": "111011001010100101001111001110011000111011100111001000000111101000000110222122221111121121111222212122212212221121122211112111211122212211212121111111111111111111111", "positions_angstrom": [[9.048, 8.198, 11.198], [9.571, 3.33, 11.704], [9.754, 7.843, 9.818], [8.092, 8.083, 7.812], [0.108, 2.41, 9.08], [5.647, 6.46, 16.173], [3.524, 4.917, 7.838], [3.116, 3.634, 6.893], [1.613, 9.606, 10.679], [4.098, 6.416, 5.346], [4.515, 5.589, 13.786], [0.769, 2.7, 5.917], [1.295, 8.929, 12.148], [2.774, 8.664, 6.316], [2.64, 6.227, 7.479], [7.655, 1.472, 9.721], [5.498, 5.743, 5.978], [0.101, 3.325, 10.426], [1.29, 6.825, 5.39], [4.812, 10.078, 5.91], [3.988, 8.722, 10.4], [4.534, 4.819, 10.673], [8.411, 4.382, 11.265], [3.326, 0.938, 10.609], [6.309, 0.128, 6.104], [5.06, 5.32, 7.485], [5.216, 8.455, 12.579], [4.077, 6.21, 11.354], [3.53, 4.621, 9.41], [6.863, 2.955, 7.547], [2.055, 2.389, 6.873], [5.196, 2.127, 9.271], [2.532, 7.937, 12.461], [10.346, 6.828, 7.731], [1.585, 2.335, 8.431], [8.13, 5.674, 8.825], [1.156, 9.923, 13.453], [8.817, 0.768, 10.561], [8.485, 9.754, 11.126], [6.619, 6.899, 5.922], [1.307, 0.216, 14.835], [10.104, 0.92, 9.565], [7.917, 6.987, 11.254], [3.594, 10.123, 8.345], [2.75, 7.057, 6.085], [9.037, 1.762, 11.836], [6.099, 5.093, 10.35], [5.703, 0.929, 11.57], [6.418, 1.572, 5.345], [9.166, 7.465, 5.49], [6.302, 0.409, 14.16], [3.431, 10.082, 6.739], [10.021, 4.987, 5.98], [7.791, 7.989, 6.205], [2.642, 0.963, 6.375], [6.151, 4.342, 5.371], [6.517, 0.387, 7.689], [4.006, 7.771, 11.739], [10.311, 8.206, 12.229], [3.08, 9.98, 9.926], [4.659, 1.863, 10.773], [9.66, 3.036, 7.9], [7.633, 5.522, 10.436], [9.029, 7.041, 8.651], [10.364, 6.546, 6.12], [6.956, 3.012, 5.914], [6.589, 1.735, 8.575], [8.534, 3.008, 5.518], [9.867, 3.431, 6.325], [10.168, 3.703, 13.14], [6.71, 5.17, 16.202], [7.341, 9.453, 5.652], [6.203, 6.964, 23.629], [8.595, 8.713, 21.621], [3.396, -0.037, 23.576], [5.678, 3.341, 18.239], [5.874, 1.714, 21.818], [10.012, -0.04, 22.107], [6.202, -0.036, 23.629], [3.346, 8.714, 21.619], [0.54, 6.985, 18.243], [9.688, 1.711, 18.004], [1.635, 5.278, 17.946], [3.04, 1.746, 19.483], [0.481, 3.434, 18.115], [7.347, 8.713, 23.206], [3.253, 7.656, 15.437], [8.329, 1.704, 19.471], [4.761, 6.964, 22.102], [5.894, 3.785, 16.218], [3.036, 8.714, 19.577], [9.631, 8.775, 17.881], [1.663, 1.75, 17.874], [5.874, 5.213, 21.817], [3.345, 1.714, 21.62], [0.954, -0.04, 23.632], [3.345, 5.217, 21.62], [7.03, 5.313, 17.855], [8.644, 3.464, 23.581], [8.364, 5.205, 19.518], [2.099, 5.21, 23.207], [6.203, 3.464, 23.63], [0.624, 8.712, 21.819], [4.296, 8.522, 17.991], [7.348, 5.213, 23.207], [2.098, 1.711, 23.207], [0.312, 10.076, 16.007], [7.348, 1.712, 23.207], [0.953, 3.461, 23.635], [3.394, 3.463, 23.575], [7.234, -0.04, 19.792], [1.924, 3.466, 19.661], [8.595, 1.714, 21.622], [5.72, 6.967, 18.378], [4.408, 1.722, 18.004], [3.395, 6.964, 23.578], [10.011, 6.961, 22.107], [4.762, 3.464, 22.103], [4.488, -0.095, 19.918], [9.751, 3.532, 19.873], [1.935, -0.036, 19.66], [3.03, 5.196, 19.523], [0.623, 5.211, 21.82], [4.482, 5.189, 18.178], [1.811, 8.73, 17.766], [5.004, 10.08, 16.304], [0.622, 1.712, 21.822], [5.759, -0.039, 18.302], [4.446, 3.404, 19.976], [1.94, 7.013, 19.749], [0.955, 6.961, 23.632], [2.1, 8.71, 23.206], [10.011, 3.461, 22.108], [9.768, 6.995, 19.893], [8.644, 6.964, 23.582], [8.644, -0.038, 23.58], [8.377, 9.268, 15.115], [8.314, 8.725, 19.507], [4.762, -0.035, 22.104], [0.494, 0.071, 18.177], [5.873, 8.714, 21.816], [9.763, -0.076, 19.897], [8.595, 5.215, 21.622], [4.481, 7.016, 20.006], [4.422, 3.356, 11.432], [6.842, 8.695, 18.051], [3.809, 5.856, 15.384], [9.677, 8.686, 16.031], [2.716, -0.027, 15.708], [6.902, 1.61, 17.944], [9.65, 5.408, 16.073], [10.506, 3.878, 16.013], [10.36, 7.037, 16.111], [8.869, 1.74, 14.881], [8.06, 5.364, 15.41], [1.188, 1.78, 14.679], [3.35, 8.99, 16.521], [5.405, 10.17, 12.691], [7.977, 0.356, 14.677], [4.521, 0.971, 15.061], [9.619, 5.319, 17.91], [7.217, 6.914, 19.788], [7.204, 3.488, 19.627], [10.24, 2.755, 14.6], [3.903, 0.209, 13.506]]}, "run_times": ["melt and quench of 2 cells with the learned potential PET-MAD, 64 runs (165 atoms): 1,908 to 4,987 s each on 4 vCPUs (AMD EPYC, Intel Xeon).", "r²SCAN relaxation, 128 runs (165 atoms): 108 to 736 s each on 16 vCPUs (AMD EPYC, Intel Xeon).", "HSE06 single point, 4 runs (165 atoms): 373 to 729 s each on 16 vCPUs (AMD EPYC, Intel Xeon)."]}